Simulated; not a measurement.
{"formula": "Ba3TeO6", "space_group": "Fm-3m", "property": "relaxed structure and formation energy", "method": {"name": "r²SCAN", "program": "dft", "known_error": "On oxides and halides in our tests, it missed measured formation enthalpies by 0.07 eV per atom and volumes by 1% on average. Its competing phases and elements may have used any of our builds. Put on one zero, their energies agreed within 0.13 meV per atom in nine of ten, but about one magnetic run in fifty ended in another state."}, "notes": ["A learned potential took the relaxation's first steps, and DFT finished it. No distortion of lower symmetry was looked for, except any that an order of spins or orbitals brings, so the crystal may be unstable against one.", "The values with spin–orbit coupling rest on a further run, with no atom moved. All the others leave it out.", "The hull is built from a list of measured and predicted phases of these elements, in the same method. Most of those were relaxed by a learned potential and then loosely by DFT, which in a few left the potential's cell as it was.", "A label such as Ba1 counts that element's sites, in the structure's order.", "The formation energy is relative to bcc Ba, trigonal Te and O₂ molecules.", "The gap in r²SCAN is typically 20 to 30% too narrow, by our tests."], "caution": "Some of these results are doubtful; see the notes after them.", "structure": {"cell": {"a": 8.836}, "sites": [["Ba", "4a", 0, 0, 0], ["Ba", "8c", 0.25, 0.25, 0.25], ["Te", "4b", 0.5, 0.5, 0.5], ["O", "24e", 0.2819, 0, 0]], "relaxed_in": "r²SCAN", "before_relaxation": {"source": "a calculated one from the Open Quantum Materials Database", "space_group": "Fm-3m", "cell": {"a": 8.841}, "sites": [["Ba", "4a", 0, 0, 0], ["Ba", "8c", 0.25, 0.25, 0.25], ["Te", "4b", 0.5, 0.5, 0.5], ["O", "24e", 0.2806, 0, 0]]}}, "values": {"formation_energy_eV_per_atom": -2.441, "energy_above_hull_meV_per_atom": 56, "cohesive_energy_eV_per_atom": 4.98, "band_gap_eV": 4.43, "gap_is_direct": true, "least_direct_gap_eV": 4.43, "density_g_per_cm3": 6.12, "volume_Å3_per_atom": 17.25, "magnetic_order": "none", "formation_energy_with_spin_orbit_eV_per_atom": -2.434, "band_gap_with_spin_orbit_eV": 4.43, "least_direct_gap_with_spin_orbit_eV": 4.43, "dimensions_of_bonding": 3, "is_polar": false, "nearest_neighbours_Å": {"Te–O": 1.93, "Ba–O": 2.49}, "neighbours": {"Ba1": "6 O at 2.49 Å [BaO₆ octahedron]", "Ba2": "12 O at 3.14 Å [BaO₁₂ cuboctahedron]", "Te": "6 O at 1.93 Å [TeO₆ octahedron]", "O": "1 Te at 1.93 Å and 5 Ba (1 at 2.49 and 4 at 3.14 Å)"}, "shortest_distances_of_other_pairs_Å": {"Ba–Ba": 3.83}, "lowest_mixture_of_other_formulas": [{"formula": "Ba2TeO5", "space_group": "C2/c", "share_of_atoms": 0.8, "formation_energy_eV_per_atom": -2.26, "structure_is_from": "OQMD"}, {"formula": "BaO", "space_group": "Fm-3m", "share_of_atoms": 0.2, "formation_energy_eV_per_atom": -2.759, "structure_is_from": "the Materials Project"}], "energy_above_that_mixture_meV_per_atom": -81}, "notes_on_the_results": {"notes": ["In a separate calculation of its elastic constants at 0 K, a strain lowered the structure's energy, so it came out mechanically unstable. These values are for it undistorted.", "Through its 6 O, Ba1 shares faces with 8 Ba, and corners with 6 Te. Through its 12 O, Ba2 shares faces with 10 Ba and 4 Te, and corners with 12 Ba. Through its 6 O, Te shares faces with 8 Ba, and corners with 6 Ba.", "The crystal lies 56 meV per atom above another structure of this formula, one built by analogy with a form of Sr₃TeO₆, in space group P-1. That structure has a formation energy of −2.497 eV per atom and 16.6 Å³ per atom, and is listed with 80 atoms in its primitive cell. On its own mesh of k-points, that structure's gap is 4.1 eV in r²SCAN.", "No moments survive from a start with parallel spins.", "The band gap is direct, at Γ."]}, "run_times": {"relaxation_and_ground_state": ["The learned potential PET-MAD, first guess at the structure, which DFT may not use (10 atoms): 17 s on 4 vCPUs (AMD EPYC).", "r²SCAN single point, 3 runs (10 atoms): from 7 s (6×6×6 k-mesh) to 14 s (4×4×4 k-mesh, spin-polarised) on 4 vCPUs (Intel Xeon), summing to 28 s.", "r²SCAN relaxation (10 atoms, 4×4×4 k-mesh, 5 steps): 14 s on 4 vCPUs (Intel Xeon).", "r²SCAN single point with band energies, 2 runs (10 atoms, 4×4×4 k-mesh): 7 s (bands at 2 k-points) and 14 s (bands at 32 k-points) on 4 vCPUs (Intel Xeon).", "r²SCAN+SOC single point with band energies (10 atoms, 4×4×4 k-mesh, bands at 7 k-points): 15 s on 4 vCPUs (Intel Xeon).", "Together these used 6.3 vCPU-minutes."]}}